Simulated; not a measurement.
{"material": "amorphous SiO₂/largely crystalline HfO₂ with an oxide layer of 50% Be and 50% La, at 3.6×10¹⁴ cations/cm²", "family": "thinner and thicker dipole layers between amorphous silica and largely crystalline hafnia", "design": {"dopant": "La", "codopant": "Be", "share": 50, "cations": 4}, "added_cations_1e14_per_cm2": {"Be": 1.81, "La": 1.81}, "method": "Learned potentials made this structure. NEP89 quenched the two films, and PET-MAD relaxed them, and then, with every mass set to 25 u, melted the middle of the stack at 5000 K, held it at 3200 K for 4.5 ps, cooled it to 1400 K in 9 ps and then to 100 K, and relaxed it. r²SCAN at 500 eV (PAW, Γ point, dipole correction) then relaxed it for up to 12 steps, towards 0.12 eV/Å. Atoms tagged 0 stayed where the potentials put them, and those tagged 2 moved as one body. The undoped stacks' and crystalline oxides' values were calculated beforehand in the DFT code, with the same PAW files. A threshold shift is the vacuum step of a blank, which is the same stack with a layer of HfO₂, less this stack's. The blank's layer has as many cations as this one. What HSE06 adds to the blank is taken from a blank with eight. No cell was tested for whether bonds still join the silica to the hafnia.", "check_against_measurements": "At this dose the method failed its check. With La, Al and Y, mean shifts from the blank were 0.165 V off, where predicting no shift gives 0.166, though the three came out in the measured order. From the stack with no layer, which wasn't the check's zero, they were 0.05 V off. The measured values were interpolated or scaled from other doses, and the other elements and quantities are unchecked at this one. No measured shift was compared for Be. Measured with La alone, in other stacks: −55 mV for each 10¹⁴/cm² (Suarez-Segovia et al., IEEE Electron Device Letters), and −0.35 V from a cap of unknown dose (Sato et al., VLSI Symposium 2008).", "limits": "There is no silicon channel, gate metal or fixed charge, and the layer was put at the interface by hand. The potentials have no explicit long-range electrostatics. PET-MAD's energies favour large dipoles more than r²SCAN's do, so it probably exaggerates differences between layers. The slab's free faces can set its gap. The melt's height is fixed by an assumed volume for each oxide, which the added thickness mostly repeats.", "note": "This is one small glass. Its step scatters from glass to glass by 0.6 to 1.2 V, depending on the layer, so only the mean of many is a prediction. A state's shares are as the DFT code divides it among the atoms, and another division would give other shares.", "zero_of_the_shifts": "The blank only adds HfO₂ to HfO₂, which should shift nothing, yet its vacuum step lies 0.21 ± 0.05 V from that of the stack with no layer, for an unknown cause. So the zero of these shifts is unsure by about that much, and those from the blank were mostly more negative than the measured ones.", "threshold_shift_of_all_cells_V": {"mean": -0.301, "standard_error": 0.077, "cells": 127, "mean_from_the_stack_with_no_layer": -0.089}, "r2SCAN": {"vacuum_step_hafnia_less_silica_eV": -0.744, "slab_gap_eV": 4.33, "highest_filled_state_shares": {"Si": 0.0, "O": 0.96, "Hf": 0.04, "La": 0.0, "Be": 0.0}, "lowest_empty_state_shares": {"Si": 0.01, "O": 0.27, "Hf": 0.23, "La": 0.49, "Be": 0.0}, "threshold_shift_V": -0.948, "largest_force_left_eV_per_angstrom": 0.105, "dopants": {"Be": {"effective_coordination_number": 3.23, "oxygen_bond_angstrom": 1.588, "share_of_its_oxygens_on_Si": 1.0, "share_of_its_oxygens_on_Hf": 0.57}, "La": {"effective_coordination_number": 4.05, "oxygen_bond_angstrom": 2.358, "share_of_its_oxygens_on_Si": 0.62, "share_of_its_oxygens_on_Hf": 0.62}}, "Si_O_Si_bridges": 38, "oxygens_on_one_Si": 20, "O_O_bonds": 0}, "structure_from_the_learned_potentials": {"cell_angstrom": [10.5, 10.5, 28.0], "elements": "Si Si O O O Si O Si Si O O Si O O Si O O O O O O Si O O Si Si Si Si O O O Si O O O O Si O Si O O O O O Si O O O Si O O Si O Si O O Si O O O Si O Si O O O O O Si O Si O Hf O Hf O O O O O O O O O Hf Hf Hf Hf O O O O O O O Hf Hf Hf O O O O O Hf Hf O O O O Hf O Hf O O O Hf O Hf Hf O Hf O O Hf O O O O Hf Hf Hf O Hf O O O O O Hf O Hf O O O O La Be La O O Be O O", "tags": "110100111011100001001011010000100110001000000011011111000101111100111011111111111121212121222112112221222221222212122122121212212121112121111222111111111", "positions_angstrom": [[9.514, 5.884, 14.79], [5.634, 7.438, 9.726], [6.332, 1.3, 5.437], [1.669, 3.286, 14.53], [5.314, 8.679, 8.645], [4.929, 1.329, 6.291], [4.617, 10.327, 12.807], [8.507, 4.524, 10.723], [1.547, 6.723, 13.248], [9.841, 3.925, 7.164], [8.528, 6.089, 10.97], [4.499, 10.061, 14.45], [10.043, 4.066, 11.194], [1.359, 10.039, 5.684], [8.41, 9.022, 7.632], [3.289, 8.158, 5.864], [5.456, 6.79, 6.661], [8.995, 8.703, 11.763], [3.045, 9.826, 7.877], [9.927, 9.384, 7.202], [4.362, 6.523, 10.256], [8.284, 3.799, 7.626], [1.963, 3.036, 11.461], [0.724, 0.632, 13.038], [10.483, 0.13, 6.329], [9.43, 9.603, 17.912], [7.74, 1.018, 6.212], [6.879, 6.454, 7.355], [4.402, 2.863, 6.371], [0.426, 1.409, 7.199], [0.314, 10.2, 17.198], [3.821, 6.833, 6.643], [3.861, 0.31, 5.601], [0.399, 7.023, 12.12], [7.567, 10.276, 14.43], [8.003, 7.577, 7.026], [0.567, 2.962, 7.591], [3.082, 6.84, 8.122], [1.008, 3.842, 10.477], [7.867, 2.301, 7.198], [8.279, 9.181, 9.224], [9.19, 0.723, 5.458], [6.716, 6.516, 8.974], [3.444, 5.372, 6.017], [4.472, 10.071, 8.65], [1.948, 3.514, 7.016], [7.032, 2.297, 13.783], [4.423, 10.486, 10.232], [2.856, 9.693, 6.247], [9.349, 4.287, 15.062], [7.409, 3.796, 11.723], [3.27, 5.728, 9.29], [6.451, 8.075, 10.963], [6.888, 1.142, 14.969], [8.104, 3.951, 9.218], [0.556, 2.949, 9.209], [3.469, 4.04, 6.966], [1.983, 8.261, 13.486], [7.447, 10.14, 6.994], [2.968, 10.303, 14.921], [6.243, 3.067, 12.549], [9.937, 9.03, 14.6], [5.179, 7.072, 15.239], [3.873, 6.576, 16.088], [3.98, 4.497, 8.472], [5.157, 0.792, 7.825], [1.905, 5.196, 10.007], [5.292, 0.829, 15.131], [5.438, 0.329, 11.462], [7.414, 4.981, 6.93], [7.752, 9.065, 10.766], [6.998, 10.454, 11.23], [7.436, 6.159, 17.912], [1.324, 7.679, 16.696], [7.44, 1.923, 18.327], [8.707, 6.732, 13.656], [2.549, 0.414, 18.097], [5.552, 8.412, 18.988], [9.751, 8.298, 18.819], [4.037, 9.032, 17.149], [8.991, 6.619, 16.146], [9.418, 2.904, 18.87], [2.352, 9.713, 22.554], [6.072, 0.528, 18.214], [2.349, 3.029, 21.029], [2.324, 4.885, 15.558], [5.849, 8.278, 21.034], [0.734, 1.488, 18.41], [4.1, 6.875, 20.548], [5.482, 5.666, 18.361], [9.351, 9.71, 22.559], [7.599, 9.397, 20.741], [2.349, 1.653, 22.501], [9.452, 5.724, 18.541], [0.907, 5.07, 16.949], [4.102, 0.364, 22.126], [0.275, 9.214, 12.912], [0.822, 6.707, 18.368], [2.35, 6.904, 22.504], [0.6, 9.397, 20.738], [0.603, 6.876, 20.547], [5.764, 3.01, 18.918], [0.6, 4.147, 20.736], [5.85, 3.03, 21.029], [7.601, 0.363, 22.127], [2.348, 4.462, 22.555], [7.598, 6.877, 20.548], [3.684, 3.804, 16.465], [4.099, 1.626, 20.545], [7.6, 5.613, 22.127], [0.602, 1.625, 20.543], [9.35, 3.029, 21.028], [7.608, 4.315, 17.372], [5.851, 4.458, 22.558], [2.819, 5.676, 13.413], [4.1, 5.613, 22.129], [7.601, 1.625, 20.544], [8.107, 8.427, 15.127], [0.601, 5.613, 22.126], [9.35, 6.9, 22.501], [9.634, 4.14, 17.263], [4.1, 4.147, 20.74], [8.259, 9.17, 16.905], [9.35, 8.279, 21.033], [0.647, 6.054, 14.482], [4.103, 9.4, 20.737], [9.35, 1.649, 22.497], [2.752, 5.651, 18.546], [2.351, 8.28, 21.031], [2.142, 9.44, 16.623], [0.601, 0.364, 22.125], [4.903, 3.889, 12.984], [4.088, 7.168, 18.229], [0.175, 2.388, 16.709], [5.849, 9.707, 22.563], [5.19, 8.644, 14.732], [9.351, 4.46, 22.556], [2.293, 2.912, 18.91], [4.438, 10.224, 18.73], [6.526, 7.114, 16.197], [3.999, 4.0, 18.377], [5.851, 1.647, 22.496], [7.601, 4.147, 20.739], [5.847, 6.898, 22.504], [9.092, 0.487, 18.671], [10.065, 2.11, 14.498], [9.23, 6.909, 12.051], [2.941, 2.073, 13.083], [2.379, 8.194, 18.964], [5.398, 6.224, 13.925], [4.416, 5.333, 13.258], [5.438, 1.934, 11.656], [7.699, 1.73, 16.247]]}, "structure_after_r2SCAN": {"cell_angstrom": [10.5, 10.5, 28.0], "elements": "Si Si O O O Si O Si Si O O Si O O Si O O O O O O Si O O Si Si Si Si O O O Si O O O O Si O Si O O O O O Si O O O Si O O Si O Si O O Si O O O Si O Si O O O O O Si O Si O Hf O Hf O O O O O O O O O Hf Hf Hf Hf O O O O O O O Hf Hf Hf O O O O O Hf Hf O O O O Hf O Hf O O O Hf O Hf Hf O Hf O O Hf O O O O Hf Hf Hf O Hf O O O O O Hf O Hf O O O O La Be La O O Be O O", "tags": "110100111011100001001011010000100110001000000011011111000101111100111011111111111121212121222112112221222221222212122122121212212121112121111222111111111", "positions_angstrom": [[9.574, 6.113, 14.572], [5.653, 7.452, 9.739], [6.332, 1.3, 5.437], [1.698, 3.538, 14.347], [5.314, 8.679, 8.645], [4.929, 1.329, 6.291], [4.709, 10.598, 12.708], [8.557, 4.67, 10.643], [1.614, 6.948, 13.043], [9.841, 3.925, 7.164], [8.7, 6.243, 10.746], [4.595, 10.252, 14.326], [10.055, 4.131, 11.173], [1.359, 10.039, 5.684], [8.41, 9.022, 7.632], [3.289, 8.158, 5.864], [5.456, 6.79, 6.661], [9.008, 8.857, 11.7], [3.045, 9.826, 7.877], [9.927, 9.384, 7.202], [4.378, 6.527, 10.257], [8.284, 3.799, 7.626], [2.012, 3.091, 11.38], [0.785, 0.83, 12.922], [10.483, 0.13, 6.329], [9.456, 9.85, 17.636], [7.74, 1.018, 6.212], [6.879, 6.454, 7.355], [4.402, 2.863, 6.371], [0.426, 1.409, 7.199], [0.344, 10.43, 16.929], [3.821, 6.833, 6.643], [3.861, 0.31, 5.601], [0.491, 7.242, 11.9], [7.649, 10.515, 14.17], [8.003, 7.577, 7.026], [0.567, 2.962, 7.591], [3.082, 6.84, 8.122], [1.014, 3.885, 10.446], [7.867, 2.301, 7.198], [8.279, 9.181, 9.224], [9.19, 0.723, 5.458], [6.716, 6.516, 8.974], [3.444, 5.372, 6.017], [4.472, 10.071, 8.65], [1.948, 3.514, 7.016], [7.007, 2.502, 13.599], [4.411, 10.562, 10.194], [2.856, 9.693, 6.247], [9.383, 4.524, 14.84], [7.396, 4.109, 11.657], [3.28, 5.736, 9.288], [6.466, 8.121, 10.964], [6.958, 1.344, 14.775], [8.104, 3.951, 9.218], [0.556, 2.949, 9.209], [3.469, 4.04, 6.966], [2.039, 8.485, 13.323], [7.447, 10.14, 6.994], [3.051, 10.528, 14.721], [6.235, 3.283, 12.379], [9.99, 9.215, 14.402], [5.265, 7.248, 14.981], [3.946, 6.79, 15.822], [3.98, 4.497, 8.472], [5.157, 0.792, 7.825], [1.888, 5.239, 9.96], [5.388, 0.99, 15.05], [5.479, 0.532, 11.331], [7.414, 4.981, 6.93], [7.736, 9.146, 10.742], [7.004, 10.565, 11.097], [7.481, 6.395, 17.689], [1.385, 7.876, 16.43], [7.489, 2.161, 18.083], [8.767, 6.905, 13.415], [2.59, 0.655, 17.824], [5.595, 8.677, 18.716], [9.786, 8.549, 18.543], [4.092, 9.269, 16.863], [9.072, 6.87, 15.917], [9.466, 3.145, 18.616], [2.397, 9.988, 22.276], [6.11, 0.785, 17.954], [2.395, 3.303, 20.75], [2.374, 5.139, 15.359], [5.894, 8.552, 20.756], [0.791, 1.725, 18.147], [4.145, 7.149, 20.27], [5.527, 5.917, 18.116], [9.396, 9.984, 22.28], [7.645, 9.671, 20.463], [2.394, 1.927, 22.223], [9.491, 5.957, 18.306], [0.943, 5.285, 16.73], [4.147, 0.638, 21.848], [0.336, 9.426, 12.731], [0.853, 6.935, 18.105], [2.395, 7.178, 22.225], [0.645, 9.671, 20.46], [0.648, 7.15, 20.269], [5.815, 3.268, 18.646], [0.645, 4.421, 20.457], [5.895, 3.304, 20.75], [7.646, 0.637, 21.849], [2.393, 4.736, 22.277], [7.644, 7.151, 20.27], [3.753, 4.032, 16.207], [4.144, 1.9, 20.266], [7.646, 5.887, 21.849], [0.648, 1.899, 20.264], [9.396, 3.303, 20.75], [7.65, 4.566, 17.127], [5.897, 4.732, 22.279], [2.878, 5.905, 13.192], [4.145, 5.887, 21.851], [7.647, 1.899, 20.266], [8.14, 8.642, 14.87], [0.646, 5.887, 21.848], [9.396, 7.174, 22.223], [9.665, 4.376, 17.022], [4.146, 4.422, 20.462], [8.282, 9.411, 16.631], [9.396, 8.553, 20.754], [0.705, 6.269, 14.262], [4.148, 9.674, 20.459], [9.395, 1.923, 22.219], [2.807, 5.905, 18.262], [2.396, 8.554, 20.753], [2.168, 9.648, 16.395], [0.646, 0.638, 21.846], [4.874, 4.056, 12.816], [4.144, 7.42, 17.958], [0.212, 2.618, 16.47], [5.895, 9.981, 22.284], [5.312, 8.83, 14.489], [9.396, 4.734, 22.277], [2.343, 3.164, 18.634], [4.476, 10.477, 18.452], [6.594, 7.295, 15.951], [4.058, 4.243, 18.115], [5.896, 1.922, 22.217], [7.646, 4.422, 20.46], [5.893, 7.173, 22.225], [9.122, 0.719, 18.414], [10.075, 2.334, 14.274], [9.341, 7.094, 11.854], [3.009, 2.215, 13.056], [2.425, 8.473, 18.671], [5.468, 6.407, 13.662], [4.445, 5.533, 13.027], [5.525, 2.146, 11.411], [7.802, 1.955, 16.011]]}, "run_times": ["melt and quench of 2 cells with the learned potential PET-MAD, 64 runs (153 atoms): 1,815 to 4,744 s each on 4 vCPUs (AMD EPYC, Intel Xeon).", "r²SCAN relaxation, 127 runs (153 atoms): 96 to 649 s each on 16 vCPUs (AMD EPYC, Intel Xeon).", "HSE06 single point, 4 runs (153 atoms): 370 to 755 s each on 16 vCPUs (AMD EPYC, Intel Xeon)."]}